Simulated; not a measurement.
{"reaction": "InFCl2 → InCl2 + F", "what": "Loss of F from dichlorofluoroindium as a radical, in the gas", "about": "Each species is calculated as one uncharged molecule in vacuum, in its lowest form found, whatever its form in a real solid, liquid or vapour. Molecules are chosen to fill series, and some have never been made.", "series": ["Loss of F from MFCl2 as a radical, in the gas", "Loss of X from InCl2X as a radical, in the gas", "Loss of F from InFZ2 as a radical, in the gas", "Loss of F from InFₙCl₃₋ₙ as a radical, in the gas"], "method": {"program": "The DFT code, in Gaussian basis sets, with all electrons and scalar relativity (X2C).", "structures": "Shapes, conformers and spins were searched with the learned potential OrbMol-v2. The lowest few of each spin were then relaxed in PBE0-D3(BJ), which also gave the harmonic vibrations. That used x2c-TZVPPall on C and H, and the energies' basis on other atoms.", "energies": "Single points on those structures, each with a search for lower electronic states, in x2c-TZVPPall (quadruple zeta from K on) with added diffuse functions, and with no counterpoise correction. Open shells are unrestricted, and so is a singlet where that lowers it. Each species has the spin that is lowest in ωB97M-V, which is the main method. ωB97M(2) is a double hybrid.", "CCSD(T)": "On restricted Hartree–Fock orbitals, in x2c-TZVPPall, plus MP2's change on going to x2c-QZVPPall with added diffuse functions. Hf to Hg instead have cc-pwCVTZ-PP and cc-pwCVQZ-PP, with core potentials. The valence is correlated, with any shells just under it, and the rest is frozen. It isn't extrapolated to a complete basis.", "thermal_terms": "An ideal gas at 1 bar, of rigid rotors with PBE0-D3(BJ)'s unscaled harmonic vibrations. The entropy of modes under about 100 cm⁻¹ is damped by Grimme's formula. Only one conformer counts, so entropies and free energies of floppy molecules are rough. All the methods share these terms, and the spin–orbit shift.", "charges_and_bond_orders": "Intrinsic charges and spin populations come from the DFT code's own form of intrinsic atomic orbitals, and bond orders are Wiberg–Mayer indices in similar orbitals.", "spin_orbit_coupling": "Its shift is that of self-consistent two-component PBE0, in a triple-zeta basis with spin–orbit core potentials on heavy atoms. A light degenerate radical has its first-order lowering instead, and a free F, Cl or Br atom has its hydride's shift plus that lowering (an atom's from the DFT code's built-in PBE atom)."}, "check_against_measurements": "This reaction counts as unchecked, as the check had too few cases like it. On 36 measured main-group bond enthalpies (nearly all to H, halogens or alkyls, and none of them to Ga or In), ωB97M-V is off by a mean of 10 kJ/mol (3.1%), and passes the marks that were set beforehand.", "check_of_the_search": "Of 139 random reactions that were searched again, with 2.5 times the effort and other random starts, 0 of 263 species and 2 of 32 saddles came out over 4 kJ/mol lower. The largest fall in a barrier was 41 kJ/mol (13%). The reaction enthalpies moved by a mean of 0.1 kJ/mol (0.04%). That leaves out 1 whose repeat hadn't ended.", "products_less_reactants": {"enthalpy_at_298_K_kJ_per_mol": {"ωB97M-V": 439.1, "PBE0-D3(BJ)": 420.9, "r²SCAN-D4": 431.3, "ωB97M(2)": 439.1, "CCSD(T)": 435.6}, "agreement": "The 5 values agree on its sign. They span 18 kJ/mol, or 4% of ωB97M-V's.", "its_parts_kJ_per_mol": {"ωB97M-V electronic energy": 443.8, "spin–orbit shift": -1.7, "PBE0-D3(BJ) zero-point energy": -5.7, "heating to 298 K": 2.7}, "PBE0-D3(BJ)_entropy_at_298_K_J_per_mol_K": 134, "ωB97M-V_Gibbs_energy_at_1_bar_kJ_per_mol": {"298 K": 399, "500 K": 371, "700 K": 344}, "D3(BJ)_dispersion's_part_of_PBE0's_value_kJ_per_mol": 1.2}, "the_broken_bond_in_PBE0-D3(BJ)": {"ligand": "F", "distances_Å": {"In–F": 1.927}, "bond_order": 0.64, "relaxed_force_constant_N_per_m": 360, "ligand's_intrinsic_charge_e": -0.59, "ligand's_Bader_charge_e": -0.7, "electronic_energy_to_part_the_unrelaxed_fragments_kJ_per_mol": 430, "their_relaxation_afterwards_kJ_per_mol": {"the rest": -6, "the ligand": 0}}, "ceilings_on_the_rate": {"method": "A rough ceiling, as no path was searched: the equilibrium constant, times the rate at which the two products would rejoin if every collision of hard spheres 5 Å across did so, and at most kT/h. A barrier to rejoining, a change of spin or the need to line up makes the real rate lower, perhaps by powers of ten. It's the forward rate alone, in the high-pressure limit, so a small molecule at a reactor's pressure can be far slower, and a surface far faster. The rates aren't checked against measurements, and an error of 10 kJ/mol changes one 8-fold at 300 °C. The methods share their entropies, whose error can be tenfold too, and isn't in the spread.", "200 °C": {"log10_of_the_rate_per_s": {"ωB97M-V": -31.4, "PBE0-D3(BJ)": -29.4, "r²SCAN-D4": -30.6, "ωB97M(2)": -31.4, "CCSD(T)": -31.0}, "spread_across_methods_in_powers_of_ten": 2.0, "in_ωB97M-V": {"set_by": "the products' parting", "ΔH_kJ_per_mol": 439, "log10_of_the_prefactor_of_exp(−ΔH/RT)_per_s": 17.1}}, "300 °C": {"log10_of_the_rate_per_s": {"ωB97M-V": -23.0, "PBE0-D3(BJ)": -21.3, "r²SCAN-D4": -22.3, "ωB97M(2)": -23.0, "CCSD(T)": -22.7}, "spread_across_methods_in_powers_of_ten": 1.7, "in_ωB97M-V": {"set_by": "the products' parting", "ΔH_kJ_per_mol": 439, "log10_of_the_prefactor_of_exp(−ΔH/RT)_per_s": 17.0}}, "400 °C": {"log10_of_the_rate_per_s": {"ωB97M-V": -17.1, "PBE0-D3(BJ)": -15.6, "r²SCAN-D4": -16.5, "ωB97M(2)": -17.1, "CCSD(T)": -16.8}, "spread_across_methods_in_powers_of_ten": 1.4, "in_ωB97M-V": {"set_by": "the products' parting", "ΔH_kJ_per_mol": 439, "log10_of_the_prefactor_of_exp(−ΔH/RT)_per_s": 17.0}}}, "species": [{"species": "InFCl2", "name": "dichlorofluoroindium", "formula": "Cl2FIn", "spin": "singlet", "starts_relaxed": {"by the learned potential": 16, "by DFT, until clearly higher": 3}, "in_PBE0-D3(BJ)": {"bonds_to_the_centre": [{"ligand": "F", "count": 1, "distances_Å": {"In–F": 1.927}, "bond_order": 0.64, "relaxed_force_constant_N_per_m": 360, "ligand's_intrinsic_charge_e": -0.59}, {"ligand": "Cl", "count": 2, "distances_Å": {"In–Cl": 2.287}, "bond_order": 0.95, "relaxed_force_constant_N_per_m": 238, "ligand's_intrinsic_charge_e": -0.34}], "angles_degrees": {"Cl–In–Cl": [125], "Cl–In–F": [118]}, "centre's_charge_e": {"intrinsic": 1.26, "Bader": 1.77}, "dipole_moment_D": 1.02, "highest_filled_level_eV": -9.65, "orbital_gap_eV": 6.61, "zero_point_energy_kJ_per_mol": 10.2, "entropy_at_298_K_J_per_mol_K": 337, "strongest_harmonic_infrared_bands_[cm⁻¹,km/mol]": [[117, 49], [364, 8], [406, 73], [614, 86]], "atoms_Å": "In 0.000 0.000 0.000; F 0.511 -1.178 -1.437; Cl -0.001 2.247 -0.423; Cl -0.561 -0.954 2.001"}}, {"species": "InCl2", "name": "indium dichloride", "formula": "Cl2In", "spin": "doublet", "⟨S²⟩_in_ωB97M-V": 0.755, "starts_relaxed": {"by the learned potential": 8, "by DFT, until clearly higher": 3}, "in_PBE0-D3(BJ)": {"bonds_to_the_centre": [{"ligand": "Cl", "count": 2, "distances_Å": {"In–Cl": 2.352}, "bond_order": 0.95, "relaxed_force_constant_N_per_m": 178, "ligand's_intrinsic_charge_e": -0.36}], "angles_degrees": {"Cl–In–Cl": [119]}, "centre's_charge_e": {"intrinsic": 0.72, "Bader": 1.12}, "centre's_intrinsic_spin_population": 0.67, "dipole_moment_D": 2.57, "highest_filled_level_eV": -7.11, "orbital_gap_eV": 2.65, "zero_point_energy_kJ_per_mol": 4.5, "entropy_at_298_K_J_per_mol_K": 312, "strongest_harmonic_infrared_bands_[cm⁻¹,km/mol]": [[320, 19], [349, 82]], "atoms_Å": "In 0.000 0.000 0.000; Cl -2.211 -0.617 0.513; Cl 1.285 -1.389 -1.397"}}, {"species": "F", "name": "fluorine atom", "formula": "F", "smiles": "[F]", "spin": "doublet", "⟨S²⟩_in_ωB97M-V": 0.752}], "run_times": ["search over shapes, conformers and spins, with the learned potential OrbMol-v2, 2 runs (3 to 4 atoms): 12 to 22 s each on 4 vCPUs (AMD EPYC).", "PBE0-D3(BJ) relaxations and vibrations, in the DFT code, 3 runs (1 to 4 atoms): 4 to 149 s each on 4 vCPUs (AMD EPYC).", "single points in four functionals, with PBE0's charges and bond orders, in the DFT code, 3 runs (1 to 4 atoms): 3 to 61 s each on 4 vCPUs (AMD EPYC).", "PBE0 single points without and with spin–orbit coupling, in the DFT code, 3 runs (2 to 4 atoms): 3 to 23 s each on 4 vCPUs (AMD EPYC).", "CCSD(T) in a triple-zeta basis, and MP2 in a quadruple-zeta one, in the DFT code, 2 runs (3 to 4 atoms): 14 to 23 s each on 8 vCPUs (AMD EPYC).", "CCSD(T) in a triple-zeta basis, and MP2 in a quadruple-zeta one, in the DFT code (1 atoms): 4 s on 4 vCPUs (AMD EPYC).", "PBE0-D3(BJ) single points of the two unrelaxed fragments, in the DFT code (3 atoms): 7 s on 4 vCPUs (AMD EPYC)."]}